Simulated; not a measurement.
{"formula": "CaSn2F6", "space_group": "C2/c", "property": "relaxed structure and formation energy", "method": {"name": "r²SCAN", "program": "dft", "known_error": "On oxides and halides in our tests, it missed measured formation enthalpies by 0.07 eV per atom and volumes by 1% on average. Its competing phases and elements may have used any of our builds. Put on one zero, their energies agreed within 0.13 meV per atom in nine of ten, but about one magnetic run in fifty ended in another state."}, "notes": ["A learned potential took the relaxation's first steps, and DFT finished it. No distortion of lower symmetry was looked for, except any that an order of spins or orbitals brings, so the crystal may be unstable against one.", "The values with spin–orbit coupling rest on a further run, with no atom moved. All the others leave it out.", "The hull is built from a list of measured and predicted phases of these elements, in the same method. Most of those were relaxed by a learned potential and then loosely by DFT, which in a few left the potential's cell as it was.", "A label such as F1 counts that element's sites, in the structure's order.", "The formation energy is relative to fcc Ca, grey Sn and F₂ molecules.", "The gap of a halide in r²SCAN is typically 25 to 35% too narrow, by our tests."], "values": {"formation_energy_eV_per_atom": -2.979, "energy_above_hull_meV_per_atom": 47, "cohesive_energy_eV_per_atom": 4.52, "band_gap_eV": 3.94, "gap_is_direct": false, "least_direct_gap_eV": 4.0, "density_g_per_cm3": 4.57, "volume_Å3_per_atom": 15.8, "magnetic_order": "none", "formation_energy_with_spin_orbit_eV_per_atom": -2.972, "band_gap_with_spin_orbit_eV": 3.92, "least_direct_gap_with_spin_orbit_eV": 3.99, "dimensions_of_bonding": 3, "is_polar": false, "nearest_neighbours_Å": {"Sn–F": 2.07, "Ca–F": 2.31}, "neighbours": {"Ca": "8 F at 2.31 to 2.48 Å [CaF₈ square antiprism]", "Sn": "4 F at 2.07 to 2.26 Å [SnF₄, all to one side, with angles of 67 to 127°]", "F1": "1 Sn at 2.07 Å and 1 Ca at 2.45 Å", "F2": "2 Sn at 2.19 and 2.26 Å and 1 Ca at 2.32 Å", "F3": "1 Sn at 2.20 Å and 2 Ca at 2.31 and 2.48 Å"}, "shortest_distances_of_other_pairs_Å": {"Ca–Sn": 3.63, "Sn–Sn": 3.71, "Ca–Ca": 3.85}, "lowest_mixture_of_other_formulas": [{"formula": "SnF2", "space_group": "Pbcn", "share_of_atoms": 0.667, "formation_energy_eV_per_atom": -2.406, "structure_is_from": "our own calculations"}, {"formula": "CaF2", "space_group": "Fm-3m", "share_of_atoms": 0.333, "formation_energy_eV_per_atom": -4.245, "structure_is_from": "the Materials Project"}], "energy_above_that_mixture_meV_per_atom": 41}, "measured": ["Measured on CaSn2F6 (P-1): volume 16.73 Å³/atom (diffraction)."], "structure": {"cell": {"a": 9.587, "b": 11.354, "c": 5.371, "beta": 103.36}, "sites": [["Ca", "4e", 0, 0.1214, 0.25], ["Sn", "8f", 0.1748, 0.3874, 0.1033], ["F", "8f", 0.1269, 0.3025, 0.414], ["F", "8f", 0.1357, 0.1971, 0.981], ["F", "8f", 0.1401, 0.0408, 0.6178]], "relaxed_in": "r²SCAN", "before_relaxation": {"source": "a calculated one from the Alexandria database", "space_group": "C2/c", "cell": {"a": 9.771, "b": 11.525, "c": 5.484, "beta": 103.62}, "sites": [["Ca", "4e", 0, 0.1212, 0.25], ["Sn", "8f", 0.1746, 0.3864, 0.1089], ["F", "8f", 0.1237, 0.3056, 0.4221], ["F", "8f", 0.1373, 0.1966, 0.9935], ["F", "8f", 0.1398, 0.0422, 0.614]]}}, "notes_on_the_results": {"notes": ["Through its 8 F, Ca shares edges with 2 Ca and 2 Sn, and corners with 6 Sn. Through its 4 F, Sn shares edges with 1 Ca and 1 Sn, and corners with 3 Ca.", "The crystal lies 47 meV per atom above another structure of this formula, a measured one (COD 1526708) in space group P-1. That structure has a formation energy of −3.026 eV per atom and 16.6 Å³ per atom, and is listed with 18 atoms in its primitive cell. On its own mesh of k-points, that structure's gap is 3.9 eV in r²SCAN.", "The SnF₂ in the mixture lies 4 meV per atom below a measured form, which is in space group C2/c (COD 1523455).", "No moments survive from a start with parallel spins.", "The band gap is indirect, from Γ to a point near k = (0.07, 0.07, 0.25). The least direct gap lies at a point near k = (0.07, 0, 0.21). Here k is in the reciprocal axes of the conventional cell."]}, "run_times": {"relaxation_and_ground_state": ["The learned potential PET-MAD, first guess at the structure, which DFT may not use (18 atoms): 14 s on 4 vCPUs (AMD EPYC).", "r²SCAN single point, 2 runs (18 atoms): 7 s (24 k-points) and 10 s (36 k-points, spin-polarised) on 4 vCPUs (AMD EPYC).", "r²SCAN single point (18 atoms, 144 k-points): 11 s on 16 vCPUs (AMD EPYC).", "r²SCAN relaxation (18 atoms, 36 k-points, 6 steps): 8 s on 16 vCPUs (AMD EPYC).", "r²SCAN single point with band energies, 2 runs (18 atoms, 36 k-points): 6 s (bands at 32 k-points) and 13 s (bands at 92 k-points) on 16 vCPUs (AMD EPYC).", "r²SCAN+SOC single point with band energies (18 atoms, 24 k-points, bands at 13 k-points): 12 s on 16 vCPUs (AMD EPYC).", "Together these used 15 vCPU-minutes."]}}